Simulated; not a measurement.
{"formula": "CuAs2O4", "space_group": "P4_2/mbc", "property": "the elastic constants, and the bulk, shear and Young's moduli", "method": {"name": "small strains, starting from the crystal as relaxed in LDA", "program": "our DFT code", "run_in": "LDA", "as_run": ["Our DFT code strained the relaxed crystal, in LDA."], "by_quantity": ["elastic constant C₁₁, elastic constant C₁₂, elastic constant C₁₃, elastic constant C₃₃, elastic constant C₄₄, elastic constant C₆₆: LDA; from a calculation that gave no moduli"], "in_general": "The cell is strained slightly along each independent direction, its atoms are relaxed, and the elastic constants are read from the stresses, in the ground state's own method and magnetic order. The moduli are Hill's means for a dense polycrystal at 0 K. They say how a perfect crystal gives at first, and nothing of when it yields or breaks. Our DFT code, VASP or ABINIT gives the forces and stresses, and our own scripts fit the constants to them. Outside our DFT code they also relax the atoms, and they correct VASP's stress for its cutoff."}, "notes": ["Our DFT code strained the relaxed crystal, in LDA."], "caution": "Some of these results are doubtful; see the notes after them.", "structure": {"cell": {"a": 8.43, "c": 5.506}, "sites": [["Cu", "4d", 0, 0.5, 0.25], ["As", "8h", 0.159, 0.1979, 0], ["O", "8g", 0.1998, 0.6998, 0.25], ["O", "8h", 0.1256, 0.4053, 0]], "relaxed_in": "LDA", "starting_structure": "a measured one from the Crystallography Open Database"}, "values": {"bulk_modulus_in_GPa": null, "shear_modulus_in_GPa": null, "Young's_modulus_in_GPa": null}, "notes_on_the_results": {"notes": ["Elastic constants in GPa (atoms relaxed under strains of about 1%, x along a and y in the plane of a and b, averaged over magnetic domains): C₁₁ = 39.8, C₁₂ = 37.8, C₁₃ = 22.8, C₃₃ = 149, C₄₄ = 0.0, C₆₆ = 28.1.", "The crystal is mechanically unstable, and has no moduli: the strain ε₅ lowers its energy."], "on_the_method": {"caveats": ["The crystal is mechanically unstable, and has no moduli: the strain ε₅ lowers its energy."]}}, "run_times": {"this_calculation": ["Our DFT code, LDA relaxation in a fixed cell for the elastic constants, 7 runs (56 atoms, 72 k-points, spin-polarised): from 39 s (1 step) to 4.2 min (7 steps) on 16 vCPUs, summing to 21 min.", "Our DFT code, LDA single point for the elastic constants (56 atoms, 72 k-points, spin-polarised): 28 s on 16 vCPUs (AMD EPYC).", "Together these used 5.8 vCPU-hours."]}}